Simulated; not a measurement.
{"formula": "FeRuRhGa", "space_group": "F-43m", "property": "plasma frequency and Fermi velocity", "method": {"name": "r²SCAN", "program": "The DFT code and BoltzTraP2 26.3.1", "known_error": "In our tests on 28 metals, its plasma frequencies missed the measured ones by 13% in the median and were mostly too high, most of all in the magnets Fe and FeSn, at 1.7 and 2.6 times the measured."}, "notes": ["BoltzTraP2 interpolated the bands from 145 irreducible k-points. The sums over the Fermi surface are at 300 K, without spin–orbit coupling. The plasma frequency is Drude's, unscreened. All electrons are taken to have one mean free path λ, which isn't calculated. Correlations that make electrons heavier are left out.", "These are the figures of the magnetic order that is given, and can change much with that order.", "The remaining notes are on the crystal's structure and ground state.", "r²SCAN can give a metal moments that are too large, or that the real one lacks, and can choose the wrong order."], "values": {"plasma_frequency_eV": 4.65, "rms_fermi_velocity_1e5_m_per_s": 5.49, "resistivity_times_mean_free_path_1e-16_ohm_m2": 13.1, "spin_polarisation_of_current_percent": 70}, "structure": {"cell": {"a": 5.97}, "sites": [["Fe", "4a", 0, 0, 0], ["Ru", "4c", 0.25, 0.25, 0.25], ["Rh", "4d", 0.75, 0.75, 0.75], ["Ga", "4b", 0.5, 0.5, 0.5]], "relaxed_in": "r²SCAN", "starting_structure": "a calculated one from the Alexandria database"}, "ground_state": {"method": "r²SCAN", "program": "dft", "energy_above_hull_meV_per_atom": 0, "magnetic_order": "ferromagnetic"}, "notes_on_the_results": {"notes": ["The mean plasma frequency is 4.28 eV for the majority spin and 1.82 eV for the minority spin, which add in squares. In these sums the two spins have 0.30 and 0.07 states per eV and atom, with root-mean-square velocities of 5.60 and 4.98 × 10⁵ m/s. With one relaxation time, the current's spin polarisation is 70%, in favour of the majority spin."]}, "run_times": {"this_property": ["r²SCAN single point with band energies, 3 runs (4 atoms, 16×16×16 k-mesh, spin-polarised): from 21 s (bands at 56 k-points) to 47 s (bands at 320 k-points) on 4 vCPUs, summing to 1.7 min.", "BoltzTraP2, band interpolation and Boltzmann transport, 2 runs (4 atoms, 10 bands): 25 s (145 irreducible k-points) and 31 s (56 irreducible k-points) on 4 vCPUs (AMD EPYC).", "Together these used 10 vCPU-minutes."]}}